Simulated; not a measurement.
{"formula": "CaFe(SO4)2", "space_group": "C2/m", "property": "Bader charges", "method": {"name": "r²SCAN+U (U = 2.5 eV on Fe), with Bader's analysis of the density", "program": "our DFT code", "known_error": "In our tests on over 100 crystals, our DFT code's and VASP's mean charges of an element differed by 0.01 e in the median, and by about 0.3 e at most, in perchlorates, where our DFT code's match a calculation with all the electrons."}, "notes": ["A Bader charge is not an oxidation state: in a salt it's usually smaller, and in an alloy it also counts how the atoms share the space.", "Our own script averages the atoms' charges, and gives any maximum of the density on a bond between two like atoms of a non-metal or metalloid to those atoms.", "The remaining notes are on the crystal's structure and ground state.", "In our tests on oxides, the gap in r²SCAN with a U missed measured ones by 0.5 eV on average, and was about as often too wide as too narrow.", "r²SCAN+U can choose the wrong magnetic order, or give one to a crystal that really has none.", "With a U, an order of the d orbitals can distort a crystal far more than it really does."], "values": {"mean_charges_e": {"Ca": 1.71, "Fe": 1.62, "S": 4.12, "O": -1.44}, "mean_basin_volumes_Å3": {"Ca": 12.3, "Fe": 9.8, "S": 3.3, "O": 15.0}}, "structure": {"cell": {"a": 8.845, "b": 5.166, "c": 6.678, "beta": 91.41}, "sites": [["Ca", "2a", 0, 0, 0], ["Fe", "2c", 0, 0, 0.5], ["S", "4i", 0.3358, 0, 0.217], ["O", "4i", 0.18, 0, 0.2916], ["O", "4i", 0.3303, 0, 0.9977], ["O", "8j", 0.082, 0.2657, 0.7123]], "relaxed_in": "r²SCAN+U (U = 2.5 eV on Fe)", "starting_structure": "a calculated one from the Alexandria database"}, "ground_state": {"method": "r²SCAN+U", "program": "our DFT code", "energy_above_hull_meV_per_atom": 59, "magnetic_order": "antiferromagnetic"}, "notes_on_the_results": {"notes": ["The basins leave out 2% of the cell, where the density is under 0.001 electrons per bohr³.", "The remaining notes are on the crystal's structure and ground state.", "The crystal's relaxation began in space group P-3m1 with 12 atoms in the primitive cell, and didn't keep that symmetry."]}, "run_times": {"this_property": ["Our DFT code, r²SCAN+U single point with Bader charges (24 atoms, 144 k-points, spin-polarised): 55 s on 16 vCPUs (AMD EPYC)."]}}